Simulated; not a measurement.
{"material": "amorphous SiO₂/largely crystalline HfO₂ with an oxide layer of 50% La and 50% Pa", "family": "dipole layers between amorphous silica and largely crystalline hafnia", "design": {"dopant": "La", "codopant": "Pa", "share": 50}, "added_cations_1e14_per_cm2": {"La": 3.63, "Pa": 3.63}, "method": "Learned potentials made this structure. NEP89 quenched the two films, and PET-MAD relaxed them, and then, with every mass set to 25 u, melted the middle of the stack at 5000 K, held it at 3200 K for 4.5 ps, cooled it to 1400 K in 9 ps and then to 100 K, and relaxed it. r²SCAN at 500 eV (PAW, Γ point, dipole correction) then relaxed it for up to 12 steps, towards 0.12 eV/Å. Atoms tagged 0 stayed where the potentials put them, and those tagged 2 moved as one body. The undoped stacks' and crystalline oxides' values were calculated beforehand in the DFT code, with the same PAW files. A threshold shift is the vacuum step of a blank, which is the same stack with a layer of HfO₂, less this stack's.", "check_against_measurements": "This method missed its check: for six elements, differences between mean shifts were 0.32 V off, where 0.25 was allowed and predicting no change gives 0.44. That supports a large change's direction, and not its size. The other quantities are unchecked. No measured shift was compared for Pa.", "limits": "There is no silicon channel, gate metal or fixed charge, and the layer was put at the interface by hand. The potentials have no explicit long-range electrostatics. PET-MAD's energies favour large dipoles more than r²SCAN's do, so it probably exaggerates differences between layers. The slab's free faces can set its gap. The melt's height is fixed by an assumed volume for each oxide, which the added thickness mostly repeats.", "note": "This is one small glass. Its step scatters from glass to glass by 0.6 to 1.2 V, depending on the layer, so only the mean of many is a prediction. A state's shares are as the DFT code divides it among the atoms, and another division would give other shares.", "zero_of_the_shifts": "The blank only adds HfO₂ to HfO₂, which should shift nothing, yet its vacuum step lies 0.26 ± 0.05 V from that of the stack with no layer, for an unknown cause. So the zero of these shifts is unsure by about that much, and those from the blank were mostly more negative than the measured ones.", "threshold_shift_of_all_cells_V": {"mean": -0.387, "standard_error": 0.07, "cells": 128, "mean_from_the_stack_with_no_layer": -0.122}, "r2SCAN": {"vacuum_step_hafnia_less_silica_eV": -0.889, "slab_gap_eV": 3.176, "highest_filled_state_shares": {"O": 0.94, "Si": 0.0, "Hf": 0.05, "La": 0.0, "Pa": 0.01}, "lowest_empty_state_shares": {"O": 0.13, "Si": 0.0, "Hf": 0.03, "La": 0.0, "Pa": 0.84}, "threshold_shift_V": -0.788, "largest_force_left_eV_per_angstrom": 0.087, "dopants": {"La": {"effective_coordination_number": 6.0, "oxygen_bond_angstrom": 2.472, "share_of_its_oxygens_on_Si": 0.48, "share_of_its_oxygens_on_Hf": 0.57}, "Pa": {"effective_coordination_number": 5.25, "oxygen_bond_angstrom": 2.177, "share_of_its_oxygens_on_Si": 0.22, "share_of_its_oxygens_on_Hf": 0.7}}, "Si_O_Si_bridges": 40, "oxygens_on_one_Si": 16, "O_O_bonds": 0}, "structure_from_the_learned_potentials": {"cell_angstrom": [10.5, 10.5, 29.0], "elements": "O O O O Si O O Si Si Si O O Si O O O O Si Si O O O O O Si Si O Si O O O O O Si Si Si O Si Si Si Si O O O O O O Si O O O O O O O O O O Si Si Si O O Si O O Si O O O Si O O O Hf O O Hf O O O Hf O O Hf O Hf Hf O O O O Hf Hf Hf O O O Hf Hf O O O O O O O Hf Hf Hf Hf O O Hf Hf O O O O Hf O O Hf Hf O Hf O Hf O O O Hf O O O O O O Hf O O O O O O La O La O O O Pa La O O O O La O Pa O O O O O O Pa Pa", "tags": "010010111110011101101110100110101000000001110010011010100001000001101110212112121222212221121112211222222211111112221111121121121212121222221211111111111111111111111111", "positions_angstrom": [[6.782, 2.084, 7.479], [0.765, 4.768, 10.613], [2.41, 1.189, 8.276], [6.141, 0.869, 5.239], [2.035, 5.919, 15.838], [6.708, 7.78, 6.507], [4.834, 5.338, 12.522], [10.169, 10.156, 11.208], [9.899, 4.925, 9.723], [6.238, 5.628, 13.304], [5.304, 2.532, 11.829], [4.824, 8.987, 5.36], [7.979, 6.825, 6.925], [6.026, 1.301, 9.759], [4.645, 6.018, 10.004], [8.888, 3.726, 9.971], [10.348, 5.186, 8.161], [2.342, 0.367, 9.728], [8.703, 7.705, 9.858], [9.706, 1.882, 7.881], [1.157, 0.319, 10.871], [0.083, 0.475, 15.745], [9.176, 6.262, 10.351], [5.014, 4.557, 7.676], [6.528, 8.058, 11.884], [10.426, 5.354, 6.545], [1.465, 5.712, 6.093], [1.479, 5.092, 12.022], [2.293, 9.33, 9.21], [2.702, 5.34, 8.371], [0.531, 6.478, 16.162], [10.083, 3.88, 5.989], [0.494, 5.733, 13.174], [9.359, 0.531, 8.715], [7.016, 2.098, 5.866], [4.957, 0.007, 5.967], [5.346, 5.989, 5.417], [6.513, 0.741, 8.336], [1.21, 9.049, 7.999], [5.143, 7.518, 6.027], [9.977, 2.309, 6.335], [7.285, 8.272, 10.456], [9.816, 9.989, 12.755], [2.634, 7.062, 14.882], [9.336, 6.486, 6.05], [7.905, 10.429, 8.354], [3.563, 1.014, 10.597], [2.366, 6.455, 7.244], [0.948, 1.643, 6.0], [9.875, 8.701, 10.49], [6.748, 9.218, 12.957], [7.331, 5.355, 7.115], [7.031, 4.275, 13.581], [8.602, 1.874, 5.526], [4.103, 3.413, 9.682], [1.222, 7.476, 7.789], [6.362, 3.542, 5.466], [3.753, 7.246, 6.89], [2.174, 0.802, 6.68], [4.166, 6.41, 11.513], [5.979, 4.816, 6.395], [10.334, 9.829, 8.274], [5.356, 10.391, 7.565], [4.13, 4.898, 8.992], [1.809, 9.721, 6.652], [4.871, 7.867, 11.775], [4.769, 2.123, 10.375], [3.577, 0.885, 5.859], [9.275, 0.758, 10.34], [2.566, 6.341, 11.714], [1.63, 0.329, 15.338], [8.545, 7.534, 8.245], [7.907, 5.636, 21.935], [5.881, 6.892, 20.066], [2.655, 6.756, 22.231], [3.081, 4.232, 19.398], [9.623, 3.154, 20.002], [9.657, 1.504, 22.232], [9.667, 7.306, 20.171], [7.905, 8.163, 21.742], [0.231, 1.203, 18.715], [4.405, 4.172, 23.331], [4.397, 2.915, 21.748], [6.155, 8.128, 23.694], [2.655, 1.507, 22.233], [8.472, 7.485, 17.643], [6.157, 6.754, 22.226], [4.404, 9.421, 23.329], [2.658, 5.322, 23.761], [8.68, 8.253, 14.874], [2.635, 10.287, 16.522], [0.902, 8.162, 21.745], [7.78, 7.441, 19.518], [7.169, 7.051, 16.095], [4.388, 2.582, 19.476], [6.158, 5.32, 23.755], [0.903, 2.913, 21.75], [4.766, 3.069, 17.507], [9.576, 1.704, 17.129], [6.156, 1.505, 22.231], [9.656, 2.877, 23.703], [2.653, 8.129, 23.701], [6.155, 0.069, 23.758], [2.656, 0.071, 23.759], [4.405, 0.39, 21.939], [7.905, 2.912, 21.747], [6.048, 5.841, 17.257], [10.058, 4.241, 14.682], [7.565, 3.482, 19.696], [2.004, 0.189, 18.494], [4.427, 8.716, 19.688], [2.562, 9.41, 19.98], [0.78, 5.791, 18.859], [0.905, 9.418, 23.33], [7.906, 9.417, 23.328], [9.656, 0.067, 23.759], [5.688, 4.281, 19.62], [4.447, 3.282, 14.773], [6.213, 1.768, 20.059], [9.693, 5.716, 17.641], [8.207, 5.331, 19.034], [7.906, 0.388, 21.941], [4.524, 5.771, 18.641], [3.122, 3.282, 16.315], [9.655, 8.126, 23.697], [1.145, 7.766, 19.618], [7.757, 2.432, 17.974], [7.907, 4.171, 23.328], [8.979, 2.748, 15.49], [9.654, 5.32, 23.757], [2.607, 1.683, 20.132], [0.906, 4.169, 23.334], [0.841, 9.012, 18.199], [6.154, 2.88, 23.699], [10.322, 3.771, 17.425], [0.906, 0.386, 21.94], [0.908, 5.635, 21.941], [2.654, 2.879, 23.704], [9.658, 6.754, 22.228], [4.397, 8.165, 21.745], [8.359, 0.078, 16.907], [4.405, 5.638, 21.94], [6.649, 9.217, 19.244], [4.283, 7.769, 18.003], [3.122, 5.343, 16.94], [4.136, 8.88, 15.079], [1.63, 4.407, 15.243], [8.03, 2.828, 11.853], [2.99, 6.887, 20.059], [2.173, 1.839, 14.941], [4.325, 0.428, 13.73], [3.561, 2.134, 13.181], [0.402, 7.952, 13.983], [7.504, 1.306, 13.672], [4.37, 0.227, 18.646], [6.035, 1.133, 16.023], [1.869, 9.729, 14.172], [6.658, 3.49, 15.872], [6.308, 8.93, 16.07], [1.05, 3.471, 19.402], [5.886, 6.499, 14.62], [2.353, 3.772, 12.462], [2.234, 2.237, 17.7], [9.848, 3.354, 13.028], [8.588, 5.437, 15.75], [7.123, 6.619, 12.36], [7.982, 10.172, 14.522], [6.399, 0.242, 17.745]]}, "structure_after_r2SCAN": {"cell_angstrom": [10.5, 10.5, 29.0], "elements": "O O O O Si O O Si Si Si O O Si O O O O Si Si O O O O O Si Si O Si O O O O O Si Si Si O Si Si Si Si O O O O O O Si O O O O O O O O O O Si Si Si O O Si O O Si O O O Si O O O Hf O O Hf O O O Hf O O Hf O Hf Hf O O O O Hf Hf Hf O O O Hf Hf O O O O O O O Hf Hf Hf Hf O O Hf Hf O O O O Hf O O Hf Hf O Hf O Hf O O O Hf O O O O O O Hf O O O O O O La O La O O O Pa La O O O O La O Pa O O O O O O Pa Pa", "tags": "010010111110011101101110100110101000000001110010011010100001000001101110212112121222212221121112211222222211111112221111121121121212121222221211111111111111111111111111", "positions_angstrom": [[6.782, 2.084, 7.479], [0.795, 4.764, 10.624], [2.41, 1.189, 8.276], [6.141, 0.869, 5.239], [2.365, 5.68, 15.842], [6.708, 7.78, 6.507], [4.887, 5.23, 12.606], [10.207, 10.081, 11.215], [9.936, 4.899, 9.724], [6.323, 5.49, 13.346], [5.323, 2.544, 11.783], [4.824, 8.987, 5.36], [7.979, 6.825, 6.925], [6.022, 1.302, 9.748], [4.693, 5.954, 10.049], [8.954, 3.672, 9.921], [10.348, 5.186, 8.161], [2.349, 0.359, 9.723], [8.729, 7.672, 9.865], [9.706, 1.882, 7.881], [1.175, 0.28, 10.865], [0.408, 0.132, 15.812], [9.176, 6.216, 10.336], [5.014, 4.557, 7.676], [6.602, 7.923, 11.966], [10.426, 5.354, 6.545], [1.465, 5.712, 6.093], [1.551, 4.979, 12.034], [2.319, 9.326, 9.19], [2.702, 5.34, 8.371], [0.896, 6.261, 16.279], [10.083, 3.88, 5.989], [0.632, 5.572, 13.262], [9.359, 0.531, 8.715], [7.016, 2.098, 5.866], [4.957, 0.007, 5.967], [5.346, 5.989, 5.417], [6.513, 0.741, 8.336], [1.21, 9.049, 7.999], [5.143, 7.518, 6.027], [9.977, 2.309, 6.335], [7.343, 8.244, 10.55], [9.925, 9.837, 12.772], [2.931, 6.831, 14.869], [9.336, 6.486, 6.05], [7.905, 10.429, 8.354], [3.57, 1.017, 10.587], [2.366, 6.455, 7.244], [0.948, 1.643, 6.0], [9.921, 8.654, 10.446], [6.777, 8.978, 13.159], [7.331, 5.355, 7.115], [7.112, 4.138, 13.624], [8.602, 1.874, 5.526], [4.082, 3.398, 9.64], [1.222, 7.476, 7.789], [6.362, 3.542, 5.466], [3.753, 7.246, 6.89], [2.174, 0.802, 6.68], [4.23, 6.293, 11.581], [5.979, 4.816, 6.395], [10.334, 9.829, 8.274], [5.356, 10.391, 7.565], [4.13, 4.898, 8.992], [1.809, 9.721, 6.652], [4.93, 7.751, 11.888], [4.766, 2.133, 10.344], [3.577, 0.885, 5.859], [9.292, 0.695, 10.358], [2.632, 6.234, 11.744], [1.948, 0.07, 15.349], [8.545, 7.534, 8.245], [8.26, 5.384, 21.966], [6.232, 6.604, 20.095], [3.008, 6.503, 22.262], [3.45, 3.942, 19.344], [9.954, 2.657, 20.042], [10.01, 1.251, 22.263], [10.019, 7.061, 20.178], [8.258, 7.91, 21.773], [0.607, 0.862, 18.715], [4.758, 3.919, 23.362], [4.75, 2.662, 21.779], [6.509, 7.875, 23.725], [3.008, 1.254, 22.264], [8.773, 7.164, 17.661], [6.511, 6.501, 22.257], [4.758, 9.168, 23.36], [3.011, 5.069, 23.792], [8.85, 8.113, 14.907], [3.012, 10.053, 16.478], [1.256, 7.909, 21.776], [8.121, 7.17, 19.548], [7.452, 6.89, 16.11], [4.742, 2.314, 19.501], [6.512, 5.067, 23.786], [1.257, 2.66, 21.781], [5.111, 2.637, 17.477], [9.906, 1.391, 17.174], [6.51, 1.252, 22.262], [10.01, 2.624, 23.734], [3.006, 7.876, 23.732], [6.509, -0.184, 23.789], [3.01, -0.182, 23.79], [4.758, 0.137, 21.97], [8.258, 2.659, 21.778], [6.386, 5.528, 17.226], [10.312, 3.96, 14.667], [7.943, 3.177, 19.716], [2.38, -0.131, 18.468], [4.798, 8.433, 19.718], [2.917, 9.132, 19.988], [1.086, 5.423, 18.932], [1.259, 9.165, 23.361], [8.26, 9.164, 23.359], [10.01, -0.186, 23.79], [6.051, 3.977, 19.602], [4.68, 3.022, 14.776], [6.569, 1.476, 20.076], [10.025, 5.419, 17.669], [8.571, 5.029, 19.102], [8.26, 0.135, 21.972], [4.879, 5.49, 18.655], [3.422, 3.031, 16.354], [10.008, 7.873, 23.728], [1.507, 7.466, 19.64], [8.068, 2.136, 17.974], [8.261, 3.918, 23.358], [9.314, 2.372, 15.474], [10.008, 5.067, 23.788], [2.947, 1.438, 20.148], [1.26, 3.916, 23.365], [1.252, 8.675, 18.177], [6.508, 2.627, 23.73], [10.6, 3.456, 17.513], [1.26, 0.133, 21.971], [1.261, 5.382, 21.972], [3.008, 2.626, 23.735], [10.011, 6.501, 22.259], [4.75, 7.912, 21.776], [8.668, -0.234, 17.02], [4.758, 5.386, 21.971], [6.963, 8.921, 19.226], [4.613, 7.45, 18.08], [3.466, 5.076, 16.922], [4.499, 8.658, 14.791], [1.914, 4.18, 15.252], [8.056, 2.792, 11.789], [3.323, 6.597, 20.114], [2.388, 1.621, 14.968], [4.452, 0.304, 13.589], [3.673, 2.027, 13.175], [0.6, 7.757, 14.197], [7.758, 1.097, 13.404], [4.73, -0.052, 18.654], [6.598, 0.793, 15.846], [2.133, 9.499, 14.145], [6.954, 3.236, 15.883], [6.519, 8.698, 16.197], [1.391, 3.127, 19.428], [6.078, 6.417, 14.648], [2.397, 3.63, 12.419], [2.514, 1.978, 17.722], [9.902, 3.253, 12.974], [8.931, 5.156, 15.735], [7.17, 6.437, 12.316], [8.194, 10.106, 14.521], [6.735, 0.015, 17.779]]}, "run_times": ["melt and quench of 2 cells with the learned potential PET-MAD, 64 runs (168 atoms): 1,933 to 6,230 s each on 4 vCPUs (AMD EPYC, Intel Xeon).", "r²SCAN relaxation, 128 runs (168 atoms): 371 to 2,107 s each on 16 vCPUs (AMD EPYC, Intel Xeon).", "HSE06 single point, 4 runs (168 atoms): 621 to 896 s each on 16 vCPUs (AMD EPYC, Intel Xeon)."]}